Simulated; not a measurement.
{"formula": "Ti3NbZn2", "space_group": "Cmmm", "property": "orbital make-up of the electronic states", "method": {"name": "r²SCAN, with Löwdin's projections of the states", "program": "our DFT code", "known_error": "In our tests on 61 crystals, our DFT code and VASP agreed within 0.05 eV on a centre and 1 point on a share nine times in ten, but another choice of orbitals often changes a share by 10 to 60% of itself, and typically moves a centre by 0.1 eV, or by 0.3 for an early metal's d and 0.7 for a metal's p."}, "notes": ["Our DFT code projects the states on free atoms' orbitals, made orthogonal by Löwdin's method, and our own script averages over energy, so counts and shares are approximate.", "A shell's centre is the mean energy of the middle 80% of its filled states, over all its element's atoms, and its marks are the means around their 10% and 90% points. Its count includes its share of the bonds, so a formally empty shell has one too.", "In our tests against measurement (in arXiv:1505.05245 and arXiv:2007.11150), r²SCAN put the d states of Zn and Cd 1.6 to 3.2 eV too high.", "Energies are from the Fermi level, and states are counted down to −17 eV. A shell may have gaps between its marks, so its centre is a mean and needn't be a level. Weight in a distant band can pull a mark far out, and the centre too.", "Densities of states are of both spins, and are converged to about 5%, except beside narrow peaks and in dips. Those at the Fermi level are averaged over about 0.1 eV, so beside a steep edge they take in its tail.", "The rest of the states lies in shells that aren't named, such as most elements' outer s, or in no orbital, as between the atoms. Most metals' empty p shells aren't projected on, so their neighbours' counts and shares take in part of that weight."], "caution": "The crystal's structure or ground state is in some doubt; see the notes after the results.", "structure": {"cell": {"a": 4.502, "b": 13.545, "c": 6.311}, "sites": [["Ti", "4k", 0, 0, 0.2509], ["Ti", "8n", 0, 0.3328, 0.2476], ["Nb", "4i", 0, 0.1618, 0], ["Zn", "2b", 0.5, 0, 0], ["Zn", "2c", 0.5, 0, 0.5], ["Zn", "4j", 0, 0.1672, 0.5]], "relaxed_in": "r²SCAN", "starting_structure": "a calculated one from the Alexandria database"}, "values": {"filled_shells": {"Ti 3d": {"electrons_per_atom": 3.0, "centre_eV": -1.24, "lower_mark_eV": -3.6, "upper_mark_eV": -0.2}, "Nb 4d": {"electrons_per_atom": 4.7, "centre_eV": -1.42, "lower_mark_eV": -3.1, "upper_mark_eV": -0.4}, "Zn 3d": {"electrons_per_atom": 9.9, "centre_eV": -7.09, "lower_mark_eV": -7.3, "upper_mark_eV": -6.9}}, "states_at_the_fermi_level_per_eV_per_atom": 0.95, "mean_states_per_eV_per_atom_in_ranges_from_the_fermi_level": {"−1.5 to 0 eV": 1.13, "−0.3 to 0 eV": 1.06, "0 to 0.3 eV": 0.97, "0 to 1.5 eV": 0.86}, "shares_at_the_fermi_level_percent": {"Ti 3d": 66, "Nb 4d": 15, "Zn 3d": 1, "the rest": 18}, "states_at_the_fermi_level_per_eV_per_atom_of_its_element": {"Ti 3d": 1.25, "Nb 4d": 0.86, "Zn 3d": 0.023}}, "ground_state": {"method": "r²SCAN", "program": "our DFT code", "energy_above_hull_meV_per_atom": 47, "magnetic_order": "ferrimagnetic", "kind_of_order_is_decided_in_this_method": false}, "repeats": [{"of": "the analysis of the shells", "report": ["Our own script projected VASP's r²SCAN states of our DFT code's structure on free atoms' orbitals, made orthogonal by Löwdin's method, so counts and shares are approximate.", "Filled states per atom, of the shells that this analysis covers, with their centre, and in brackets their mean energies around the 10% and the 90% mark: Ti 3d, 3.0 electrons at −1.24 eV (−3.53 to −0.23); Nb 4d, 4.8 electrons at −1.42 eV (−3.14 to −0.35); Zn 3d, 9.9 electrons at −7.10 eV (−7.32 to −6.92).", "Energies are from the Fermi level, and states are counted down to −17 eV. A shell may have gaps between its marks, and a little weight in a distant band can pull either one far out."]}, {"of": "the analysis of the Fermi level", "report": ["Our own script projected VASP's r²SCAN states of our DFT code's structure on free atoms' orbitals, made orthogonal by Löwdin's method, so counts and shares are approximate.", "States at the Fermi level, per eV and per atom of each element: Ti 3d 1.249, Nb 4d 0.853 and Zn 3d 0.021. So the states there are 66% Ti 3d, 15% Nb 4d, 1% Zn 3d and 18% in other orbitals.", "All the states, of both spins, per eV and atom: 0.946 at the Fermi level. Below it they average 1.071 over 0.3 eV and 1.126 over 1.5 eV, and above it 0.967 and 0.855.", "Within 1.5 eV of the Fermi level, and averaged over about 0.1 eV, that density is highest (1.48) at −0.65 eV, and stays above half of that from −1.23 to +0.42 eV. It is lowest (0.33) at +0.65 eV."]}], "notes_on_the_results": {"notes": ["Within 1.5 eV of the Fermi level the density of states, per eV and atom and averaged over about 0.1 eV, is highest (1.48) at −0.65 eV. It stays above half of that from −1.23 to +0.42 eV. Within 1.5 eV of the Fermi level it is lowest (0.33) at +0.65 eV.", "The remaining notes are on the crystal's structure and ground state.", "The magnetic order is undecided, since the lowest states are too close to rank with confidence. DFT often gives a metal weak moments that the real one lacks, so this one's may not be real."]}, "run_times": {"this_property": ["Our DFT code, r²SCAN single point with density of states (12 atoms, 384 k-points, 2,475-point k-mesh for the density of states, spin-polarised): 1.8 min on 16 vCPUs (AMD EPYC)."]}}